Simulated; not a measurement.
{"formula": "SrCa3F8", "space_group": "Pm-3m", "property": "surface energy and band edges", "of": {"face": "(1 1 1)", "termination": "4 F, with SrCa3 at 0.80 Å beneath it as cut"}, "method": {"name": "r²SCAN on a slab, with HSE06 for the band edges that are marked so", "program": "dft", "known_error": "In our tests on ten faces, ionisation energies were on average 0.4 eV off in HSE06 and 0.8 in r²SCAN, and up to 1.1 and 1.7 too low (MgO), and seven faces' affinities 0.3 and 0.4 eV off on average, and up to 0.9 and 1.2; the surface energy is untested."}, "notes": ["The band edges are the crystal's own, and leave out the face's states in the gap.", "The cut breaks 11.3 Ca–F (2.38 Å) and 3.8 Sr–F (2.45 Å) bonds per nm², for the two new faces together.", "The slab is bare and stoichiometric. A learned potential (PET-OMat) chose its cut and starting positions, from which r²SCAN relaxed it, with its middle held. A reconstruction may have been missed.", "The remaining notes are on the crystal's structure and ground state.", "The gap of a halide in r²SCAN is typically 25 to 35% too narrow, by our tests."], "caution": "Some of these results are doubtful; see the notes after them.", "structure": {"cell": {"a": 5.531}, "sites": [["Sr", "1a", 0, 0, 0], ["Ca", "3c", 0, 0.5, 0.5], ["F", "8g", 0.2561, 0.2561, 0.2561]], "relaxed_in": "r²SCAN", "starting_structure": "a calculated one from the Alexandria database", "slab": {"atoms": 72, "thickness_A": 19.2, "surface_cell": {"a": 7.82, "b": 7.82, "gamma": 60.0}}}, "values": {"surface_energy_J_per_m2": 0.46, "ionisation_energy_eV": 8.46, "electron_affinity_eV": 0.68, "ionisation_energy_hse06_eV": 9.53, "electron_affinity_hse06_eV": 0.3, "gap_at_face_eV": 7.41, "filled_surface_states_above_valence_top_eV": 0.19, "empty_surface_states_below_conduction_bottom_eV": 0.18, "tensile_surface_stress_averaged_over_directions_N_per_m": 1.6, "outer_atoms_move_out_from_slab_middle_A": {"F": -0.01}}, "ground_state": {"method": "r²SCAN", "program": "dft", "energy_above_hull_meV_per_atom": 13, "magnetic_order": "none"}, "notes_on_the_results": {"notes": ["The lowest of the face's empty states lies only 0.86 eV under the vacuum level, and so may reach well outside the face.", "The gap is wider than any in our tests, so the band edges may be off by more than in those."]}, "run_times": {"this_property": ["The learned potential PET-OMat, first guess at the structure, which DFT may not use (12 atoms): 9 s on 4 vCPUs (Intel Xeon).", "The learned potential PET-OMat, screening and relaxations of candidate slabs, 3 runs (at most 128 atoms): from 35 s (1 face) to 4.6 min (8 faces) on 16 vCPUs, summing to 6.3 min.", "r²SCAN relaxation in a fixed cell, 6 runs (9 k-points, cell with vacuum): from 13 s (36 atoms, 4 steps) to 77 s (108 atoms, 5 steps) on 16 vCPUs (AMD EPYC), summing to 3.5 min.", "r²SCAN single point, 8 runs: from 9 s (12 atoms, 72 k-points) to 38 s (72 atoms, 2 k-points, cell with vacuum) on 4 vCPUs (AMD EPYC), summing to 3.2 min.", "r²SCAN single point, 6 runs (cell with vacuum): from 16 s (72 atoms, 9 k-points) to 1.7 min (108 atoms, 9 k-points) on 16 vCPUs (AMD EPYC), summing to 4.3 min.", "r²SCAN single point with band energies, 3 runs (cell with vacuum): from 32 s (72 atoms, 9 k-points, bands at 7 k-points) to 3.0 min (108 atoms, 9 k-points, bands at 15 k-points) on 16 vCPUs (AMD EPYC), summing to 4.5 min.", "r²SCAN single point with band energies, 2 runs (12 atoms, bands at 1 k-point): 6 s (32 k-points) and 7 s (54 k-points) on 4 vCPUs (AMD EPYC).", "HSE06 single point (12 atoms, 32 k-points): 8 s on 16 vCPUs (AMD EPYC).", "HSE06 single point, 3 runs (cell with vacuum): from 31 s (48 atoms, 4 k-points) to 55 s (72 atoms, 2 k-points) on 16 vCPUs (AMD EPYC), summing to 2.1 min.", "Together these used 5.8 vCPU-hours.", "These runs were for 3 cuts of its faces together."]}}